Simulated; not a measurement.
{"formula": "SrPtP2", "space_group": "Cmcm", "property": "relaxed structure and formation energy", "method": {"name": "r²SCAN", "program": "our DFT code", "known_error": "On compounds other than oxides and halides in our tests, it missed measured formation enthalpies by 0.06 eV per atom and volumes by 1.6% on average. Its competing phases and elements may have used any of our builds. Put on one zero, their energies agreed within 0.13 meV per atom in nine of ten, but about one magnetic run in fifty ended in another state."}, "notes": ["A learned potential took the relaxation's first steps, and DFT finished it. No distortion of lower symmetry was looked for, except any that an order of spins or orbitals brings, so the crystal may be unstable against one.", "The values with spin–orbit coupling rest on a further run, with no atom moved. All the others leave it out. In our tests on six compounds, our DFT code and VASP differed by 0.01 eV per atom on average in the coupling's effect on the formation energy.", "The hull is built from a list of measured and predicted phases of these elements, in the same method. Most of those were relaxed by a learned potential and then loosely by DFT, which in a few left the potential's cell as it was.", "In our tests the cohesive energies of 22 transition metals missed by 0.4 eV per atom on average, and a compound carries its elements' errors in proportion.", "The states at the Fermi level are averaged over about 0.1 eV.", "The formation energy is relative to fcc Sr (ferromagnetic in r²SCAN, unlike the real metal; the moments lower that metal by about 8 meV per Sr atom), fcc Pt and black P (measured enthalpies usually start from red P or else from white P, which lies higher).", "Our list of phases has no other structure of this formula, so none was compared."], "values": {"formation_energy_eV_per_atom": -1.038, "energy_above_hull_meV_per_atom": 46, "cohesive_energy_eV_per_atom": 4.6, "band_gap_eV": 0.0, "states_at_fermi_level_per_eV_per_atom": 0.21, "unenhanced_sommerfeld_coefficient_mJ_per_K2_per_mol_of_atoms": 0.49, "density_g_per_cm3": 6.88, "volume_Å3_per_atom": 20.81, "magnetic_order": "none", "formation_energy_with_spin_orbit_eV_per_atom": -1.024, "band_gap_with_spin_orbit_eV": 0.0, "states_at_fermi_level_with_spin_orbit_per_eV_per_atom": 0.21, "dimensions_of_bonding": 3, "is_polar": false, "nearest_neighbours_Å": {"P–P": 2.21, "Pt–P": 2.4, "Sr–P": 3.08}, "neighbours": {"Sr": "6 P (4 at 3.08 and 2 at 3.24 Å) and 1 Pt at 3.16 Å [distorted SrP₆ trigonal prism; 4 more P at 3.87 Å]", "Pt": "4 P at 2.40 Å [PtP₄ square, angles 73 to 106°]", "P": "1 P at 2.21 Å, 2 Pt at 2.40 Å and 3 Sr (2 at 3.08 and 1 at 3.24 Å)"}, "shortest_distances_of_other_pairs_Å": {"Sr–Sr": 3.85, "Pt–Pt": 3.85}, "lowest_mixture_of_other_formulas": [{"formula": "PtP2", "space_group": "Pa-3", "share_of_atoms": 0.375, "formation_energy_eV_per_atom": -0.794, "structure_is_from": "the Materials Project"}, {"formula": "SrPtP", "space_group": "P2_13", "share_of_atoms": 0.375, "formation_energy_eV_per_atom": -1.261, "structure_is_by_analogy": true}, {"formula": "SrP", "space_group": "P-62m", "share_of_atoms": 0.25, "formation_energy_eV_per_atom": -1.251, "structure_is_from": "the Materials Project"}], "energy_above_that_mixture_meV_per_atom": 46}, "structure": {"cell": {"a": 3.849, "b": 11.883, "c": 7.279}, "sites": [["Sr", "4c", 0, 0.1683, 0.25], ["Pt", "4c", 0, 0.9027, 0.25], ["P", "8f", 0, 0.4127, 0.0529]], "relaxed_in": "r²SCAN", "before_relaxation": {"source": "a calculated one from the Alexandria database", "space_group": "Cmcm", "cell": {"a": 3.875, "b": 11.98, "c": 7.272}, "sites": [["Sr", "4c", 0, 0.1696, 0.25], ["Pt", "4c", 0, 0.9028, 0.25], ["P", "8f", 0, 0.4128, 0.0518]]}}, "notes_on_the_results": {"notes": ["Through its 6 P, Sr shares edges with 6 Sr and 4 Pt, and corners with 4 Pt. Through its 4 P, Pt shares edges with 4 Sr and 2 Pt, and corners with 4 Sr.", "The relaxed crystal is itself among the listed phases, one from Alexandria.", "No moments survive from a start with parallel spins.", "It has no gap, as the valence and conduction bands overlap, by at least 0.50 eV.", "With spin–orbit coupling it has no gap, as the valence and conduction bands overlap by at least 0.47 eV. Without it there is none, as they overlap by at least 0.50 eV. The two overlaps come from different k-points, so a change in them needn't all be the coupling's."]}, "run_times": {"relaxation_and_ground_state": ["The learned potential PET-MAD, first guess at the structure, which DFT may not use (8 atoms): 10 s on 4 vCPUs (Intel Xeon).", "Our DFT code, r²SCAN single point, 4 runs (8 atoms): from 10 s (216 k-points, light settings) to 23 s (48 k-points, spin-polarised) on 4 vCPUs (Intel Xeon), summing to 61 s.", "Our DFT code, r²SCAN relaxation (8 atoms, 240 k-points, 6 steps): 5 s on 16 vCPUs (AMD EPYC).", "Our DFT code, r²SCAN single point with band energies, 2 runs (8 atoms, 300 k-points): 6 s (bands at 244 k-points) and 22 s (bands at 773 k-points) on 16 vCPUs.", "Our DFT code, r²SCAN single point with band energies, 2 runs (8 atoms, 300 k-points): 13 s (bands at 11 k-points) and 16 s (bands at 21 k-points) on 4 vCPUs (Intel Xeon).", "Our DFT code, r²SCAN single point with density of states (8 atoms, 108 k-points, 864-point k-mesh for the density of states): 18 s on 4 vCPUs (Intel Xeon).", "Our DFT code, r²SCAN+SOC single point with density of states (8 atoms, 108 k-points, 864-point k-mesh for the density of states): 38 s on 16 vCPUs (Intel Xeon).", "Our DFT code, r²SCAN+SOC single point with band energies (8 atoms, 108 k-points, bands at 14 k-points): 7 s on 16 vCPUs (Intel Xeon).", "Together these used 29 vCPU-minutes."]}}